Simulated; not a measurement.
{"formula": "SrRu2Al2B", "space_group": "P4/mmm", "property": "electric field gradients and quadrupole couplings", "method": {"name": "r²SCAN", "program": "dft", "known_error": "In our tests on 74 crystals, 83 quadrupole couplings of various elements lay typically 10% from the measured ones, and within 25% four times in five, though small ones can be far off."}, "notes": ["The gradients are for atoms at rest. Vzz is the tensor's principal value of largest size. A coupling is the size of eQVzz/h, for the isotope's tabulated quadrupole moment Q (Stone, IAEA, INDC(NDS)-0833, 2021)."], "caution": "Some of these results are doubtful; see the notes after them.", "structure": {"cell": {"a": 4.22, "c": 5.741}, "sites": [["Sr", "1a", 0, 0, 0], ["Ru", "2e", 0, 0.5, 0.5], ["Al", "2h", 0.5, 0.5, 0.2548], ["B", "1b", 0, 0, 0.5]], "relaxed_in": "r²SCAN", "starting_structure": "a calculated one from the Alexandria database"}, "values": {"sites": {"Sr": {"Vzz_1e21_V_per_m2": -6.61, "asymmetry": 0.0, "isotope": "87Sr", "quadrupole_coupling_size_MHz": 48.8, "highest_NQR_line_MHz": 8.13}, "Ru": {"Vzz_1e21_V_per_m2": 7.79, "asymmetry": 0.6, "isotope": "101Ru", "quadrupole_coupling_size_MHz": 86.7, "highest_NQR_line_MHz": 24.5}, "Al": {"Vzz_1e21_V_per_m2": -0.47, "asymmetry": 0.0, "Vzz_axis": "along c (towards a neighbouring Al)", "isotope": "27Al", "quadrupole_coupling_size_MHz": 1.67, "highest_NQR_line_MHz": 0.5}, "B": {"Vzz_1e21_V_per_m2": 1.84, "asymmetry": 0.0, "isotope": "11B", "quadrupole_coupling_size_MHz": 1.81, "highest_NQR_line_MHz": 0.904}}}, "ground_state": {"method": "r²SCAN", "program": "dft", "energy_above_hull_meV_per_atom": 58, "magnetic_order": "none"}, "notes_on_the_results": {"notes": ["By Löwdin's projections, Al's p orbital along the axis of Vzz holds 0.72 electrons, and the two across it 0.66 each on average. These counts move charge from anions to cations, so they compare only between sites with like neighbours, and to about 0.03 electron. In our tests an imbalance of under 0.2 electron followed the gradient poorly.", "At Sr, Ru and B, a coarser mesh of k-points may change the gradient by up to a quarter, or by 0.04 × 10²¹ V/m² where it is small."]}, "run_times": {"this_property": ["r²SCAN single point with electric field gradients (6 atoms, 3,872 k-points): 10 s on 16 vCPUs (AMD EPYC).", "r²SCAN single point with electric field gradients (6 atoms, 1,792 k-points): 14 s on 4 vCPUs (AMD EPYC).", "r²SCAN single point (6 atoms, 864 k-points): 12 s on 4 vCPUs (AMD EPYC).", "Together these used 4.4 vCPU-minutes."]}}